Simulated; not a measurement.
{"formula": "C14H8CuF4N4O4", "space_group": "P-1", "property": "magnetic ground state among collinear orders", "method": {"name": "r²SCAN+rVV10", "program": "dft", "known_error": "On insulators without a U in our tests, it told rightly whether a magnet has a net moment or is an antiferromagnet in 124 of 135, missed measured ordered moments by 0.4 μB on average, and gave an order to 9 of 22 that really have none. Its competing phases and elements may have used one too. Put on one zero, their energies agreed within 0.13 meV per atom in nine of ten, but about one magnetic run in fifty ended in another state."}, "notes": ["The moments are spins alone, and a site's is that within a sphere whose radius is about 0.4 of its atom's shortest bond.", "A label such as O2 counts that element's sites, in the structure's order.", "r²SCAN binds monovalent Cu in oxides too weakly against divalent Cu and the metal, by about 0.1 eV for each Cu atom in our test against measurement. So it makes Cu₂O unstable against CuO and Cu, though the real one is stable.", "Without a U, the gap in r²SCAN+rVV10 of a compound with moments on an open d shell can be several times too narrow."], "caution": "Some of these results are doubtful; see the notes after them.", "structure": {"cell": {"a": 7.016, "b": 7.125, "c": 7.538, "alpha": 85.08, "beta": 77.52, "gamma": 78.66}, "sites": [["Cu", "1a", 0, 0, 0], ["C", "2i", -0.0031, 0.2036, 0.6477], ["C", "2i", 0.1757, 0.2901, 0.0348], ["C", "2i", 0.2766, 0.8285, 0.434], ["C", "2i", 0.2784, 0.9043, 0.2614], ["C", "2i", 0.3399, 0.4022, 0.0157], ["C", "2i", 0.4256, 0.4798, 0.8494], ["C", "2i", 0.4175, 0.4248, 0.1655], ["O", "2i", 0.0201, 0.3347, 0.1482], ["O", "2i", 0.216, 0.1488, 0.9318], ["N", "2i", 0.1021, 0.7611, 0.4883], ["N", "2i", 0.106, 0.8839, 0.2115], ["H", "2i", 0.0511, 0.7051, 0.6159], ["H", "2i", 0.1396, 0.2404, 0.6425], ["H", "2i", 0.3837, 0.8134, 0.5195], ["H", "2i", 0.3923, 0.9667, 0.1703], ["F", "2i", 0.3584, 0.4636, 0.6997], ["F", "2i", 0.3422, 0.3502, 0.3295]], "relaxed_in": "r²SCAN+rVV10", "starting_structure": "a measured one from the Crystallography Open Database"}, "values": {"magnetic_order": "ferromagnetic", "kind_of_order_is_decided_in_this_method": false, "net_moment_μB_per_formula_unit": 1.0, "magnetisation_T": 0.032, "site_moments_μB": {"Cu": 0.66, "O2": 0.07, "N2": 0.05}}, "ground_state": {"method": "r²SCAN+rVV10", "program": "dft", "energy_above_hull_meV_per_atom": 275}, "notes_on_the_results": {"notes": ["Its volume ends 7% smaller than in the measured structure from which it began. The calculation leaves out thermal and zero-point expansion.", "The magnetic order is undecided, since the lowest states are too close to rank with confidence. One of them has opposed spins and no net moment, and the values are for another. The spins lie 7.0 Å or more apart and hardly couple, so they would be paramagnetic at all but the lowest temperatures.", "This is the lowest state found from nine collinear starts. With the full k-points, and relaxed only where that promised a gain, the best other state, in which the share of Cu–Cu pairs that are opposed is none at 7.02 Å, all at 7.13 Å and none at 7.54 Å, lies within 0.1 meV per Cu of it."]}}